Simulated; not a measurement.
{"material": "amorphous SiO₂/largely crystalline HfO₂ with an oxide layer of 75% In and 25% V", "family": "dipole layers between amorphous silica and largely crystalline hafnia", "design": {"dopant": "In", "codopant": "V", "share": 25}, "added_cations_1e14_per_cm2": {"In": 5.44, "V": 1.81}, "method": "Learned potentials made this structure. NEP89 quenched the two films, and PET-MAD relaxed them, and then, with every mass set to 25 u, melted the middle of the stack at 5000 K, held it at 3200 K for 4.5 ps, cooled it to 1400 K in 9 ps and then to 100 K, and relaxed it. r²SCAN at 500 eV (PAW, Γ point, dipole correction) then relaxed it for up to 12 steps, towards 0.12 eV/Å. Atoms tagged 0 stayed where the potentials put them, and those tagged 2 moved as one body. The undoped stacks' and crystalline oxides' values were calculated beforehand in the DFT code, with the same PAW files. A threshold shift is the vacuum step of a blank, which is the same stack with a layer of HfO₂, less this stack's.", "check_against_measurements": "This method missed its check: for six elements, differences between mean shifts were 0.32 V off, where 0.25 was allowed and predicting no change gives 0.44. That supports a large change's direction, and not its size. The other quantities are unchecked. No measured shift was compared for In. No measured shift was compared for V.", "limits": "There is no silicon channel, gate metal or fixed charge, and the layer was put at the interface by hand. The potentials have no explicit long-range electrostatics. PET-MAD's energies favour large dipoles more than r²SCAN's do, so it probably exaggerates differences between layers. The slab's free faces can set its gap. The melt's height is fixed by an assumed volume for each oxide, which the added thickness mostly repeats.", "note": "This is one small glass. Its step scatters from glass to glass by 0.6 to 1.2 V, depending on the layer, so only the mean of many is a prediction. A state's shares are as the DFT code divides it among the atoms, and another division would give other shares.", "zero_of_the_shifts": "The blank only adds HfO₂ to HfO₂, which should shift nothing, yet its vacuum step lies 0.26 ± 0.05 V from that of the stack with no layer, for an unknown cause. So the zero of these shifts is unsure by about that much, and those from the blank were mostly more negative than the measured ones. This layer's mean shift is negative from the blank and positive from the stack with no layer, so the calculation doesn't show which way it moves a threshold.", "threshold_shift_of_all_cells_V": {"mean": -0.093, "standard_error": 0.066, "cells": 123, "mean_from_the_stack_with_no_layer": 0.174}, "left_out_of_the_mean_because": "the gap was under 0.2 eV", "r2SCAN": {"vacuum_step_hafnia_less_silica_eV": -3.056, "slab_gap_eV": 0.02, "highest_filled_state_shares": {"Si": 0.04, "O": 0.96, "Hf": 0.0, "In": 0.0, "V": 0.0}, "lowest_empty_state_shares": {"Si": 0.01, "O": 0.18, "Hf": 0.01, "In": 0.02, "V": 0.78}, "threshold_shift_V": 0.914, "largest_force_left_eV_per_angstrom": 0.091, "dopants": {"In": {"effective_coordination_number": 4.29, "oxygen_bond_angstrom": 2.088, "share_of_its_oxygens_on_Si": 0.62, "share_of_its_oxygens_on_Hf": 0.38}, "V": {"effective_coordination_number": 3.65, "oxygen_bond_angstrom": 1.741, "share_of_its_oxygens_on_Si": 0.44, "share_of_its_oxygens_on_Hf": 0.33}}, "Si_O_Si_bridges": 39, "oxygens_on_one_Si": 18, "O_O_bonds": 0}, "structure_from_the_learned_potentials": {"cell_angstrom": [10.5, 10.5, 29.0], "elements": "Si Si O O O Si O Si Si O O Si O O Si O O O O O O Si O O Si Si Si Si O O O Si O O O O Si O Si O O O O O Si O O O Si O O Si O Si O O Si O O O Si O Si O O O O O Si O Si O Hf O Hf O O O O O O O O O Hf Hf Hf Hf O O O O O O O Hf Hf Hf O O O O O Hf Hf O O O O Hf O Hf O O O Hf O Hf Hf O Hf O O Hf O O O O Hf Hf Hf O Hf O O O O O Hf O Hf O O O O O In O O O O V In In O O O In O In O O In V O O", "tags": "1101001110111000010010110100001001100010000000110111110001011111001110111111111111212121212221121122212222212222121221221212122121211121211112221111111111111111111111", "positions_angstrom": [[9.306, 4.271, 12.398], [5.679, 7.461, 9.331], [6.332, 1.3, 5.049], [3.086, 6.023, 12.992], [5.314, 8.679, 8.256], [4.929, 1.329, 5.903], [6.709, 0.65, 10.018], [10.331, 2.174, 10.064], [9.915, 0.371, 15.28], [9.841, 3.925, 6.776], [4.917, 0.448, 15.455], [8.167, 10.419, 9.9], [4.168, 3.573, 13.683], [1.359, 10.039, 5.296], [8.41, 9.022, 7.243], [3.289, 8.158, 5.476], [5.456, 6.79, 6.272], [9.728, 3.244, 11.194], [3.045, 9.826, 7.489], [9.927, 9.384, 6.814], [4.443, 6.543, 9.857], [8.284, 3.799, 7.238], [4.861, 1.754, 11.782], [6.858, 3.138, 15.679], [10.483, 0.13, 5.941], [7.179, 6.192, 13.321], [7.74, 1.018, 5.823], [6.879, 6.454, 6.967], [4.402, 2.863, 5.983], [0.426, 1.409, 6.811], [1.259, 4.862, 17.165], [3.821, 6.833, 6.255], [3.861, 0.31, 5.212], [5.626, 5.754, 13.086], [0.862, 10.41, 18.2], [8.003, 7.577, 6.638], [0.567, 2.962, 7.202], [3.082, 6.84, 7.733], [3.636, 2.461, 12.568], [7.867, 2.301, 6.81], [8.279, 9.181, 8.835], [9.19, 0.723, 5.07], [6.716, 6.516, 8.586], [3.444, 5.372, 5.628], [4.472, 10.071, 8.262], [1.948, 3.514, 6.628], [8.535, 1.305, 15.331], [4.264, 10.469, 9.861], [2.856, 9.693, 5.858], [8.014, 5.264, 12.296], [9.201, 1.1, 9.586], [3.352, 5.782, 8.905], [6.396, 7.974, 10.656], [8.388, 2.964, 15.191], [8.104, 3.951, 8.83], [0.556, 2.949, 8.82], [3.469, 4.04, 6.578], [10.303, 10.323, 13.841], [7.447, 10.14, 6.605], [2.703, 3.211, 11.554], [4.319, 5.179, 13.786], [5.815, 9.921, 12.149], [4.449, 9.378, 15.649], [5.633, 8.588, 16.397], [3.98, 4.497, 8.083], [5.157, 0.792, 7.436], [2.006, 5.566, 9.715], [8.331, 9.648, 11.356], [5.388, 0.468, 10.944], [7.414, 4.981, 6.542], [7.004, 8.828, 11.854], [7.326, 7.8, 13.056], [7.614, 6.479, 19.715], [1.24, 3.966, 14.612], [7.702, 1.101, 19.864], [5.781, 6.823, 18.254], [0.647, 7.826, 18.211], [9.614, 5.335, 19.595], [7.967, 7.907, 18.252], [0.61, 2.732, 18.396], [2.597, 2.817, 16.597], [9.429, 0.04, 19.772], [2.453, 9.511, 23.942], [5.909, 5.211, 20.229], [2.451, 2.826, 22.417], [2.53, 3.69, 18.526], [5.95, 8.075, 22.422], [9.575, 9.172, 18.222], [4.201, 6.672, 21.936], [5.968, 2.494, 20.35], [9.452, 9.507, 23.947], [7.7, 9.194, 22.13], [2.45, 1.45, 23.889], [9.457, 7.801, 20.302], [2.6, 2.531, 20.15], [4.203, 0.161, 23.514], [2.406, 9.127, 18.532], [9.26, 3.708, 18.502], [2.451, 6.701, 23.892], [0.701, 9.194, 22.127], [0.704, 6.673, 21.936], [7.615, 2.466, 18.321], [0.701, 3.944, 22.124], [5.951, 2.827, 22.417], [7.702, 0.16, 23.515], [2.449, 4.259, 23.943], [7.699, 6.674, 21.936], [2.266, 5.312, 19.728], [4.2, 1.423, 21.933], [7.702, 5.41, 23.516], [0.704, 1.422, 21.931], [9.451, 2.826, 22.416], [9.36, 2.572, 20.244], [5.952, 4.255, 23.946], [5.941, 7.834, 20.304], [4.201, 5.41, 23.518], [7.702, 1.422, 21.932], [6.111, 8.947, 18.548], [0.702, 5.41, 23.515], [9.452, 6.697, 23.89], [0.732, 1.186, 19.784], [4.202, 3.945, 22.129], [2.478, 7.854, 20.254], [9.451, 8.076, 22.421], [2.473, 0.058, 20.062], [4.204, 9.197, 22.126], [9.451, 1.446, 23.885], [0.053, 5.266, 12.607], [2.452, 8.077, 22.42], [4.338, 0.974, 19.859], [0.702, 0.161, 23.513], [3.323, 7.328, 17.941], [4.206, 6.392, 19.68], [0.631, 1.463, 15.678], [5.951, 9.504, 23.951], [6.083, 10.427, 20.141], [9.452, 4.257, 23.944], [2.936, 9.607, 16.305], [5.97, 3.791, 18.806], [7.568, 4.966, 18.201], [0.655, 6.638, 19.872], [5.952, 1.445, 23.884], [7.702, 3.945, 22.127], [5.948, 6.696, 23.892], [1.986, 8.755, 12.478], [2.785, 1.29, 13.434], [2.502, 6.316, 16.414], [8.925, 3.363, 13.736], [4.251, 4.728, 18.254], [9.477, 3.552, 16.332], [9.634, 9.688, 16.317], [0.887, 3.377, 16.029], [2.783, 1.09, 15.531], [1.144, 0.241, 12.434], [4.313, 9.875, 18.484], [4.27, 5.711, 15.353], [4.109, 8.554, 14.25], [6.184, 6.445, 16.308], [1.688, 7.445, 14.857], [1.662, 4.9, 11.519], [0.938, 1.232, 10.777], [7.391, 10.45, 17.946], [6.434, 1.336, 16.654], [2.707, 7.738, 13.564], [7.503, 5.959, 14.898], [4.815, 2.079, 18.139]]}, "structure_after_r2SCAN": {"cell_angstrom": [10.5, 10.5, 29.0], "elements": "Si Si O O O Si O Si Si O O Si O O Si O O O O O O Si O O Si Si Si Si O O O Si O O O O Si O Si O O O O O Si O O O Si O O Si O Si O O Si O O O Si O Si O O O O O Si O Si O Hf O Hf O O O O O O O O O Hf Hf Hf Hf O O O O O O O Hf Hf Hf O O O O O Hf Hf O O O O Hf O Hf O O O Hf O Hf Hf O Hf O O Hf O O O O Hf Hf Hf O Hf O O O O O Hf O Hf O O O O O In O O O O V In In O O O In O In O O In V O O", "tags": "1101001110111000010010110100001001100010000000110111110001011111001110111111111111212121212221121122212222212222121221221212122121211121211112221111111111111111111111", "positions_angstrom": [[9.498, 4.259, 12.434], [5.682, 7.464, 9.33], [6.332, 1.3, 5.049], [3.276, 5.984, 12.859], [5.314, 8.679, 8.256], [4.929, 1.329, 5.903], [6.768, 0.614, 9.919], [10.42, 2.14, 10.066], [10.485, 0.319, 15.183], [9.841, 3.925, 6.776], [5.555, 0.293, 15.224], [8.231, 10.415, 9.886], [4.452, 3.534, 13.529], [1.359, 10.039, 5.296], [8.41, 9.022, 7.243], [3.289, 8.158, 5.476], [5.456, 6.79, 6.272], [9.916, 3.207, 11.247], [3.045, 9.826, 7.489], [9.927, 9.384, 6.814], [4.446, 6.549, 9.857], [8.284, 3.799, 7.238], [5.07, 1.843, 11.588], [7.485, 3.099, 16.008], [10.483, 0.13, 5.941], [7.341, 6.163, 13.251], [7.74, 1.018, 5.823], [6.879, 6.454, 6.967], [4.402, 2.863, 5.983], [0.426, 1.409, 6.811], [1.956, 4.66, 17.192], [3.821, 6.833, 6.255], [3.861, 0.31, 5.212], [5.793, 5.753, 12.937], [1.792, 10.13, 18.103], [8.003, 7.577, 6.638], [0.567, 2.962, 7.202], [3.082, 6.84, 7.733], [3.86, 2.447, 12.449], [7.867, 2.301, 6.81], [8.279, 9.181, 8.835], [9.19, 0.723, 5.07], [6.716, 6.516, 8.586], [3.444, 5.372, 5.628], [4.472, 10.071, 8.262], [1.948, 3.514, 6.628], [9.107, 1.262, 15.336], [4.289, 10.458, 9.867], [2.856, 9.693, 5.858], [8.205, 5.226, 12.258], [9.249, 1.11, 9.614], [3.367, 5.784, 8.897], [6.402, 7.972, 10.657], [8.955, 2.939, 15.306], [8.104, 3.951, 8.83], [0.556, 2.949, 8.82], [3.469, 4.04, 6.578], [10.684, 10.306, 13.7], [7.447, 10.14, 6.605], [2.746, 3.124, 11.578], [4.507, 5.136, 13.629], [5.898, 9.951, 12.11], [5.112, 9.225, 15.463], [6.299, 8.448, 16.212], [3.98, 4.497, 8.083], [5.157, 0.792, 7.436], [2.022, 5.544, 9.703], [8.386, 9.652, 11.338], [5.483, 0.462, 10.869], [7.414, 4.981, 6.542], [7.068, 8.823, 11.825], [7.461, 7.782, 13.0], [8.513, 6.273, 19.576], [1.812, 3.983, 14.506], [8.596, 0.903, 19.699], [6.693, 6.656, 18.099], [1.574, 7.514, 17.944], [10.57, 5.123, 19.62], [8.877, 7.805, 18.249], [1.556, 2.46, 18.252], [3.371, 2.688, 16.335], [10.314, -0.148, 19.558], [3.432, 9.298, 23.78], [6.813, 4.989, 20.016], [3.429, 2.614, 22.255], [3.501, 3.47, 18.267], [6.929, 7.863, 22.26], [10.528, 8.952, 18.086], [5.18, 6.46, 21.774], [6.904, 2.313, 20.154], [10.431, 9.294, 23.785], [8.679, 8.982, 21.968], [3.429, 1.238, 23.727], [10.56, 7.67, 20.132], [3.568, 2.341, 19.95], [5.182, -0.051, 23.352], [3.378, 8.93, 18.407], [10.257, 3.534, 18.441], [3.43, 6.488, 23.73], [1.68, 8.981, 21.964], [1.683, 6.461, 21.773], [8.637, 2.294, 18.248], [1.68, 3.732, 21.962], [6.93, 2.615, 22.255], [8.681, -0.053, 23.353], [3.427, 4.046, 23.781], [8.678, 6.462, 21.774], [3.269, 5.086, 19.535], [5.179, 1.21, 21.771], [8.68, 5.198, 23.353], [1.682, 1.21, 21.769], [10.43, 2.614, 22.254], [10.37, 2.341, 20.141], [6.931, 4.043, 23.784], [6.868, 7.625, 20.158], [5.179, 5.198, 23.355], [8.681, 1.21, 21.77], [7.006, 8.753, 18.373], [1.681, 5.197, 23.352], [10.43, 6.485, 23.727], [1.653, 0.972, 19.638], [5.18, 3.732, 21.966], [3.44, 7.626, 20.074], [10.43, 7.864, 22.259], [3.408, -0.149, 19.948], [5.183, 8.984, 21.963], [10.43, 1.234, 23.723], [0.233, 5.252, 12.679], [3.431, 7.864, 22.257], [5.248, 0.796, 19.719], [1.681, -0.051, 23.351], [4.231, 7.106, 17.661], [5.144, 6.165, 19.488], [1.254, 1.352, 15.536], [6.929, 9.292, 23.789], [6.993, 10.217, 20.009], [10.431, 4.044, 23.782], [3.658, 9.464, 16.234], [6.958, 3.59, 18.538], [8.588, 4.79, 18.178], [1.62, 6.374, 19.73], [6.931, 1.232, 23.722], [8.681, 3.732, 21.965], [6.927, 6.483, 23.73], [2.436, 8.76, 12.384], [3.177, 1.171, 13.298], [2.722, 6.408, 16.397], [9.185, 3.376, 13.794], [5.226, 4.558, 17.963], [10.196, 3.466, 16.278], [10.375, 9.622, 16.242], [1.6, 3.257, 15.89], [3.379, 0.896, 15.364], [1.52, 0.21, 12.275], [5.217, 9.719, 18.332], [4.398, 5.629, 15.197], [4.6, 8.397, 14.124], [6.175, 6.252, 16.184], [2.082, 7.552, 14.768], [1.777, 4.866, 11.512], [1.06, 1.152, 10.65], [8.12, 10.329, 17.751], [7.049, 1.09, 16.485], [3.104, 7.711, 13.46], [7.605, 5.869, 14.817], [5.612, 1.92, 17.994]]}, "run_times": ["melt and quench of 2 cells with the learned potential PET-MAD, 64 runs (166 atoms): 2,128 to 5,548 s each on 4 vCPUs (AMD EPYC, Intel Xeon).", "r²SCAN relaxation, 127 runs (166 atoms): 118 to 1,987 s each on 16 vCPUs (AMD EPYC, Intel Xeon).", "HSE06 single point, 4 runs (166 atoms): 522 to 996 s each on 16 vCPUs (AMD EPYC, Intel Xeon)."]}